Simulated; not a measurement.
{"formula": "V2MnCoIr2Ga2", "space_group": "P-4m2", "property": "relaxed structure and formation energy", "method": {"name": "r²SCAN", "program": "dft", "known_error": "On magnetic metals in our tests, it missed measured formation enthalpies by 0.08 eV per atom and volumes by 2% on average. Its competing phases and elements may have used any of our builds. Put on one zero, their energies agreed within 0.13 meV per atom in nine of ten, but about one magnetic run in fifty ended in another state."}, "notes": ["A learned potential took the relaxation's first steps, and DFT finished it. No distortion of lower symmetry was looked for, except any that an order of spins or orbitals brings, so the crystal may be unstable against one.", "The values with spin–orbit coupling rest on a further run, with no atom moved and the spins started along c. All the others leave it out.", "The hull is built from a list of measured and predicted phases of these elements, in the same method. Most of those were relaxed by a learned potential and then loosely by DFT, which in a few left the potential's cell as it was.", "In our tests the cohesive energies of 22 transition metals missed by 0.4 eV per atom on average, and a compound carries its elements' errors in proportion.", "The states at the Fermi level are averaged over about 0.1 eV.", "A label such as Ir1 counts that element's sites, in the structure's order.", "Our list of phases has no other structure of this formula, so none was compared.", "r²SCAN puts the magnetic metals Cr, Fe and Co too low in energy beside many of their compounds, so one that has been made can seem unstable, most of all where that element is among its competing phases. In our tests, the formation energies of CoSb, Co₂P, Zr₂Co, HfCo₂, FeGe, FeSi and Cr₃Si lay about 0.1 to 0.2 eV per atom above measured ones, but those of Pt's alloys with Cr or Fe (CrPt₃, FePt, FePt₃ and Fe₃Pt) lay about as far below.", "r²SCAN can give a metal moments that are too large, or that the real one lacks, and can choose the wrong order."], "structure": {"cell": {"a": 4.208, "c": 6.021}, "sites": [["V", "2g", 0, 0.5, 0.2472], ["Mn", "1a", 0, 0, 0], ["Co", "1c", 0.5, 0.5, 0.5], ["Ir", "1b", 0.5, 0.5, 0], ["Ir", "1d", 0, 0, 0.5], ["Ga", "2g", 0, 0.5, 0.7403]], "relaxed_in": "r²SCAN", "before_relaxation": {"source": "a calculated one from the Open Quantum Materials Database", "space_group": "P-4m2", "cell": {"a": 4.194, "c": 5.953}, "sites": [["V", "2g", 0, 0.5, 0.2409], ["Mn", "1a", 0, 0, 0], ["Co", "1c", 0.5, 0.5, 0.5], ["Ir", "1b", 0.5, 0.5, 0], ["Ir", "1d", 0, 0, 0.5], ["Ga", "2g", 0, 0.5, 0.7434]]}}, "values": {"formation_energy_eV_per_atom": -0.451, "energy_above_hull_meV_per_atom": 24, "cohesive_energy_eV_per_atom": 5.1, "band_gap_eV": 0.0, "states_at_fermi_level_per_eV_per_atom": 0.5, "unenhanced_sommerfeld_coefficient_mJ_per_K2_per_mol_of_atoms": 1.18, "density_g_per_cm3": 11.52, "volume_Å3_per_atom": 13.33, "magnetic_order": "ferrimagnetic", "kind_of_order_is_decided_in_this_method": true, "net_moment_μB_per_formula_unit": 0.1, "formation_energy_with_spin_orbit_eV_per_atom": -0.446, "band_gap_with_spin_orbit_eV": 0.0, "states_at_fermi_level_with_spin_orbit_per_eV_per_atom": 0.53, "dimensions_of_bonding": 3, "is_polar": false, "nearest_neighbours_Å": {"Co–Ga": 2.55, "Ir–Ga": 2.55, "V–Ir": 2.58, "V–Mn": 2.58}, "neighbours": {"V": "2 Mn at 2.58 Å, 4 Ir (2 at 2.58 and 2 at 2.60 Å), 2 Co at 2.60 Å and 6 Ga (1 at 2.97, 4 at 2.98 and 1 at 3.05 Å)", "Mn": "4 V at 2.58 Å, 4 Ga at 2.62 Å and 6 Ir (4 at 2.98 and 2 at 3.01 Å)", "Co": "4 Ga at 2.55 Å, 4 V at 2.60 Å and 6 Ir (4 at 2.98 and 2 at 3.01 Å)", "Ir1": "4 V at 2.58 Å, 4 Ga at 2.62 Å, 4 Mn at 2.98 Å and 2 Co at 3.01 Å", "Ir2": "4 Ga at 2.55 Å, 4 V at 2.60 Å, 4 Co at 2.98 Å and 2 Mn at 3.01 Å", "Ga": "2 Co at 2.55 Å, 4 Ir (2 at 2.55 and 2 at 2.62 Å), 2 Mn at 2.62 Å and 6 V (1 at 2.97, 4 at 2.98 and 1 at 3.05 Å)"}, "lowest_mixture_of_other_formulas": [{"formula": "MnCoIrGa", "space_group": "F-43m", "share_of_atoms": 0.3, "formation_energy_eV_per_atom": -0.406, "structure_is_from": "OQMD"}, {"formula": "V3Ir", "space_group": "Pm-3n", "share_of_atoms": 0.275, "formation_energy_eV_per_atom": -0.563, "structure_is_from": "the Materials Project"}, {"formula": "MnIr2Ga4", "space_group": "R-3m", "share_of_atoms": 0.263, "formation_energy_eV_per_atom": -0.496, "structure_is_by_analogy": true}, {"formula": "VMnCo4Ga2", "space_group": "R-3m", "share_of_atoms": 0.1, "formation_energy_eV_per_atom": -0.297, "structure_is_by_analogy": true}, {"formula": "VIr", "space_group": "Cmmm", "share_of_atoms": 0.062, "formation_energy_eV_per_atom": -0.605, "structure_is_from": "the Materials Project"}], "energy_above_that_mixture_meV_per_atom": 24}, "notes_on_the_results": {"notes": ["The formation energy is relative to bcc V, antiferromagnetic δ-Mn (lower in r²SCAN than its usual form), ferromagnetic fcc Co (lower in r²SCAN than its usual form), fcc Ir and α-Ga."]}, "run_times": {"relaxation_and_ground_state": ["The learned potential PET-OMat, first guess at the structure, which DFT may not use (8 atoms): 7 s on 4 vCPUs (AMD EPYC).", "r²SCAN single point (8 atoms, 96 k-points, spin-polarised): 45 s on 4 vCPUs (AMD EPYC).", "r²SCAN relaxation, 2 runs (8 atoms, spin-polarised): 17 s (384 k-points, 5 steps) and 54 s (392 k-points, 15 steps) on 16 vCPUs (AMD EPYC).", "r²SCAN single point, 7 runs (8 atoms, spin-polarised): from 19 s (392 k-points, light settings) to 42 s (810 k-points) on 4 vCPUs (AMD EPYC), summing to 3.1 min.", "r²SCAN single point, 6 runs (spin-polarised, light settings): from 12 s (16 atoms, 200 k-points) to 35 s (16 atoms, 256 k-points) on 16 vCPUs (AMD EPYC), summing to 2.4 min.", "r²SCAN single point with band energies (8 atoms, 810 k-points, bands at 207 k-points, spin-polarised): 22 s on 16 vCPUs (AMD EPYC).", "r²SCAN single point with density of states (8 atoms, 245 k-points, 1,960-point k-mesh for the density of states, spin-polarised): 18 s on 16 vCPUs (AMD EPYC).", "r²SCAN+SOC single point with density of states (8 atoms, 245 k-points, 1,960-point k-mesh for the density of states): 43 s on 16 vCPUs (AMD EPYC).", "Together these used 95 vCPU-minutes."]}}